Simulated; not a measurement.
{"material": "amorphous SiO₂/largely crystalline HfO₂ with an oxide layer of 75% Te and 25% Zr", "family": "dipole layers between amorphous silica and largely crystalline hafnia", "design": {"dopant": "Te", "codopant": "Zr", "share": 25}, "added_cations_1e14_per_cm2": {"Te": 5.44, "Zr": 1.81}, "method": "Learned potentials made this structure. NEP89 quenched the two films, and PET-MAD relaxed them, and then, with every mass set to 25 u, melted the middle of the stack at 5000 K, held it at 3200 K for 4.5 ps, cooled it to 1400 K in 9 ps and then to 100 K, and relaxed it. r²SCAN at 500 eV (PAW, Γ point, dipole correction) then relaxed it for up to 12 steps, towards 0.12 eV/Å. Atoms tagged 0 stayed where the potentials put them, and those tagged 2 moved as one body. The undoped stacks' and crystalline oxides' values were calculated beforehand in the DFT code, with the same PAW files. A threshold shift is the vacuum step of a blank, which is the same stack with a layer of HfO₂, less this stack's.", "check_against_measurements": "This method missed its check: for six elements, differences between mean shifts were 0.32 V off, where 0.25 was allowed and predicting no change gives 0.44. That supports a large change's direction, and not its size. The other quantities are unchecked. No measured shift was compared for Te. No measured shift was compared for Zr.", "limits": "There is no silicon channel, gate metal or fixed charge, and the layer was put at the interface by hand. The potentials have no explicit long-range electrostatics. PET-MAD's energies favour large dipoles more than r²SCAN's do, so it probably exaggerates differences between layers. The slab's free faces can set its gap. The melt's height is fixed by an assumed volume for each oxide, which the added thickness mostly repeats.", "note": "This is one small glass. Its step scatters from glass to glass by 0.6 to 1.2 V, depending on the layer, so only the mean of many is a prediction. A state's shares are as the DFT code divides it among the atoms, and another division would give other shares.", "zero_of_the_shifts": "The blank only adds HfO₂ to HfO₂, which should shift nothing, yet its vacuum step lies 0.26 ± 0.05 V from that of the stack with no layer, for an unknown cause. So the zero of these shifts is unsure by about that much, and those from the blank were mostly more negative than the measured ones.", "threshold_shift_of_all_cells_V": {"mean": -0.697, "standard_error": 0.067, "cells": 126, "mean_from_the_stack_with_no_layer": -0.439}, "r2SCAN": {"vacuum_step_hafnia_less_silica_eV": -0.11, "slab_gap_eV": 2.85, "highest_filled_state_shares": {"O": 0.95, "Si": 0.0, "Hf": 0.05, "Te": 0.0, "Zr": 0.0}, "lowest_empty_state_shares": {"O": 0.44, "Si": 0.03, "Hf": 0.02, "Te": 0.5, "Zr": 0.01}, "threshold_shift_V": -0.992, "largest_force_left_eV_per_angstrom": 0.055, "dopants": {"Te": {"effective_coordination_number": 3.47, "oxygen_bond_angstrom": 1.945, "share_of_its_oxygens_on_Si": 0.33, "share_of_its_oxygens_on_Hf": 0.39}, "Zr": {"effective_coordination_number": 4.8, "oxygen_bond_angstrom": 2.075, "share_of_its_oxygens_on_Si": 0.3, "share_of_its_oxygens_on_Hf": 0.4}}, "Si_O_Si_bridges": 43, "oxygens_on_one_Si": 10, "O_O_bonds": 0}, "structure_from_the_learned_potentials": {"cell_angstrom": [10.5, 10.5, 30.0], "elements": "O Si O Si O O Si Si O Si O Si O O O O Si O O O O Si Si O O O Si O O O O O Si O O O O Si O O O O Si O O Si Si Si O O O Si O O Si O O O O O O Si Si O O O O O Si Si Si Si O O O O O Hf O Hf O Hf O O O O Hf O O O Hf O O O Hf Hf O O O O O Hf O O O Hf O O O O O Hf Hf Hf Hf Hf Hf O O Hf O O O O Hf Hf O Hf O O Hf O Hf O O O O Hf Hf Hf O O O O Te O O Zr O O O O O O O O O O O O O Zr Te Te Te Te Te O", "tags": "110001111000001110101000011001101010100010010100000011001001111111111100121211121111221212211211111221221222122112122122212212122222111122121211111111111111111111111111", "positions_angstrom": [[2.266, 10.347, 13.512], [6.984, 2.43, 11.35], [5.775, 4.204, 5.681], [0.482, 7.724, 6.324], [7.397, 4.171, 7.691], [2.792, 3.817, 10.142], [5.786, 10.414, 11.098], [2.978, 10.463, 14.981], [1.89, 2.019, 19.166], [7.151, 4.893, 6.244], [1.87, 5.605, 8.559], [2.647, 4.184, 8.57], [4.549, 8.046, 6.582], [10.038, 4.964, 7.555], [7.079, 2.77, 9.783], [4.288, 7.784, 10.4], [5.72, 7.017, 10.031], [0.224, 9.252, 5.78], [7.159, 7.831, 10.042], [6.677, 8.81, 7.695], [2.712, 4.461, 12.829], [1.114, 0.074, 6.232], [10.056, 5.0, 5.924], [2.691, 8.866, 8.485], [0.391, 0.531, 7.6], [0.504, 3.887, 11.529], [2.123, 3.529, 11.587], [0.072, 7.45, 7.9], [1.223, 1.496, 5.451], [10.141, 5.92, 10.03], [0.401, 0.976, 12.212], [8.544, 4.627, 5.42], [3.396, 9.134, 9.956], [0.797, 4.043, 5.444], [9.784, 1.921, 18.347], [3.434, 2.932, 5.735], [7.079, 10.293, 10.073], [5.918, 7.465, 7.213], [4.088, 4.281, 7.834], [10.306, 6.548, 5.442], [9.111, 9.789, 12.21], [8.363, 1.619, 7.785], [0.286, 5.98, 8.58], [8.609, 5.271, 11.965], [2.669, 10.062, 6.286], [6.705, 6.294, 14.98], [9.507, 0.617, 8.408], [7.537, 9.067, 9.04], [5.611, 6.534, 8.505], [2.092, 7.518, 6.272], [8.942, 9.605, 8.512], [4.738, 3.371, 6.638], [8.396, 1.837, 11.914], [9.845, 0.992, 9.935], [7.131, 2.637, 8.175], [1.788, 3.089, 7.697], [0.506, 6.332, 12.466], [5.706, 2.26, 7.408], [6.842, 6.506, 6.276], [6.646, 3.669, 12.3], [4.554, 10.255, 10.033], [9.483, 0.732, 11.468], [6.988, 5.223, 12.138], [6.025, 5.758, 10.961], [2.894, 6.268, 15.63], [2.257, 9.811, 10.969], [5.771, 9.598, 12.493], [2.601, 1.987, 11.873], [1.954, 0.504, 12.073], [10.172, 5.324, 11.526], [1.808, 2.898, 6.06], [3.081, 8.616, 6.92], [9.33, 0.011, 20.769], [2.025, 8.913, 24.576], [4.75, 2.71, 19.932], [5.525, 8.91, 24.572], [5.466, 5.242, 20.899], [0.424, 6.404, 20.491], [9.021, 5.724, 20.905], [3.776, 2.513, 24.138], [3.745, 10.101, 18.991], [3.758, 1.119, 20.406], [0.049, 5.249, 18.778], [9.387, 8.117, 14.545], [3.778, 3.983, 22.747], [7.277, 3.981, 22.756], [4.245, 6.868, 17.069], [2.034, 6.47, 24.521], [0.582, 10.355, 18.656], [0.275, 3.986, 22.76], [7.274, 2.508, 24.143], [7.346, 0.049, 18.591], [5.382, 0.019, 20.888], [9.024, 6.469, 24.528], [3.706, 6.396, 20.371], [0.232, 1.44, 20.383], [6.128, 0.41, 16.14], [0.008, 8.04, 19.41], [2.135, 2.95, 16.345], [2.029, 3.661, 24.568], [7.279, 1.256, 22.557], [5.78, 9.351, 19.212], [3.783, 6.511, 22.562], [0.268, 1.26, 22.562], [9.994, 1.734, 15.735], [5.528, 5.1, 23.044], [0.273, 9.231, 22.762], [7.278, 6.509, 22.566], [0.196, 7.086, 16.619], [3.774, 9.231, 22.756], [9.023, 3.66, 24.576], [8.988, 3.814, 18.949], [1.042, 1.468, 17.388], [3.776, 7.762, 24.149], [1.992, 9.044, 19.388], [0.275, 7.764, 24.156], [9.025, 5.101, 23.052], [1.948, 0.097, 20.935], [5.526, 1.217, 24.508], [7.275, 7.761, 24.152], [3.774, 1.256, 22.556], [5.596, 5.743, 15.975], [7.277, 9.228, 22.758], [5.527, 6.467, 24.522], [9.112, 9.533, 19.072], [0.274, 2.513, 24.146], [4.822, 2.938, 17.077], [5.526, 10.345, 23.039], [0.277, 6.512, 22.57], [9.023, 8.912, 24.58], [2.024, 10.348, 23.045], [5.523, 3.659, 24.569], [7.099, 6.48, 20.478], [7.346, 2.754, 18.172], [8.242, 5.874, 15.361], [2.063, 5.214, 20.862], [2.023, 1.221, 24.513], [9.024, 10.348, 23.046], [5.665, 3.849, 18.712], [2.028, 5.102, 23.046], [4.39, 5.461, 18.506], [9.021, 1.218, 24.519], [9.595, 3.044, 20.607], [2.14, 7.761, 20.877], [2.029, 6.103, 13.744], [5.423, 8.322, 17.536], [5.749, 1.451, 11.59], [7.773, 1.123, 16.862], [7.583, 2.867, 15.526], [6.753, 7.948, 15.082], [4.03, 9.245, 15.054], [9.116, 9.638, 16.862], [2.808, 7.403, 18.465], [7.972, 0.112, 14.546], [1.925, 0.078, 16.172], [7.679, 8.186, 19.552], [7.331, 5.121, 18.996], [6.43, 5.962, 13.438], [5.299, 7.715, 20.328], [0.812, 5.103, 14.818], [9.839, 4.21, 16.746], [5.956, 9.698, 14.571], [0.989, 5.363, 16.936], [9.275, 3.399, 15.034], [3.84, 3.129, 15.54], [8.836, 7.639, 16.363], [9.665, 9.978, 14.121], [3.911, 1.34, 14.841]]}, "structure_after_r2SCAN": {"cell_angstrom": [10.5, 10.5, 30.0], "elements": "O Si O Si O O Si Si O Si O Si O O O O Si O O O O Si Si O O O Si O O O O O Si O O O O Si O O O O Si O O Si Si Si O O O Si O O Si O O O O O O Si Si O O O O O Si Si Si Si O O O O O Hf O Hf O Hf O O O O Hf O O O Hf O O O Hf Hf O O O O O Hf O O O Hf O O O O O Hf Hf Hf Hf Hf Hf O O Hf O O O O Hf Hf O Hf O O Hf O Hf O O O O Hf Hf Hf O O O O Te O O Zr O O O O O O O O O O O O O Zr Te Te Te Te Te O", "tags": "110001111000001110101000011001101010100010010100000011001001111111111100121211121111221212211211111221221222122112122122212212122222111122121211111111111111111111111111", "positions_angstrom": [[2.328, 10.233, 13.426], [6.991, 2.343, 11.346], [5.775, 4.204, 5.681], [0.482, 7.724, 6.324], [7.397, 4.171, 7.691], [2.82, 3.762, 10.106], [5.822, 10.338, 11.109], [3.113, 10.23, 14.858], [1.999, 1.769, 18.954], [7.151, 4.893, 6.244], [1.87, 5.605, 8.559], [2.647, 4.184, 8.57], [4.549, 8.046, 6.582], [10.038, 4.964, 7.555], [7.073, 2.726, 9.782], [4.268, 7.728, 10.402], [5.72, 6.994, 10.035], [0.224, 9.252, 5.78], [7.144, 7.831, 10.036], [6.677, 8.81, 7.695], [2.806, 4.465, 12.704], [1.114, 0.074, 6.232], [10.056, 5.0, 5.924], [2.691, 8.866, 8.485], [0.391, 0.531, 7.6], [0.535, 3.826, 11.481], [2.152, 3.491, 11.549], [0.072, 7.45, 7.9], [1.223, 1.496, 5.451], [10.125, 5.883, 10.011], [0.428, 0.95, 12.218], [8.544, 4.627, 5.42], [3.407, 9.097, 9.954], [0.797, 4.043, 5.444], [9.878, 1.632, 18.092], [3.434, 2.932, 5.735], [7.102, 10.292, 10.062], [5.918, 7.465, 7.213], [4.088, 4.281, 7.834], [10.306, 6.548, 5.442], [9.208, 9.691, 12.12], [8.363, 1.619, 7.785], [0.286, 5.98, 8.58], [8.626, 5.157, 11.917], [2.669, 10.062, 6.286], [6.878, 6.056, 14.899], [9.507, 0.617, 8.408], [7.537, 9.067, 9.04], [5.611, 6.534, 8.505], [2.092, 7.518, 6.272], [8.942, 9.605, 8.512], [4.738, 3.371, 6.638], [8.402, 1.744, 11.91], [9.873, 0.988, 9.926], [7.131, 2.637, 8.175], [1.788, 3.089, 7.697], [0.543, 6.257, 12.412], [5.706, 2.26, 7.408], [6.842, 6.506, 6.276], [6.643, 3.594, 12.268], [4.598, 10.178, 10.033], [9.523, 0.673, 11.456], [7.007, 5.138, 12.077], [6.056, 5.704, 10.907], [3.228, 5.863, 15.32], [2.256, 9.806, 10.91], [5.861, 9.463, 12.456], [2.625, 1.956, 11.872], [1.979, 0.47, 12.045], [10.192, 5.262, 11.5], [1.808, 2.898, 6.06], [3.081, 8.616, 6.92], [9.485, -0.303, 20.559], [2.204, 8.584, 24.345], [4.881, 2.409, 19.718], [5.704, 8.582, 24.341], [5.651, 4.914, 20.643], [0.602, 6.114, 20.278], [9.2, 5.395, 20.654], [3.954, 2.184, 23.907], [3.904, 9.802, 18.765], [3.935, 0.799, 20.196], [0.22, 4.964, 18.551], [9.527, 7.873, 14.362], [3.957, 3.654, 22.516], [7.456, 3.653, 22.525], [4.386, 6.589, 16.862], [2.212, 6.141, 24.29], [0.717, 10.097, 18.468], [0.453, 3.657, 22.529], [7.453, 2.18, 23.912], [7.527, -0.256, 18.375], [5.555, -0.293, 20.648], [9.203, 6.14, 24.297], [3.875, 6.097, 20.166], [0.388, 1.129, 20.189], [6.235, 0.201, 16.053], [0.168, 7.745, 19.199], [2.264, 2.688, 16.108], [2.207, 3.333, 24.337], [7.458, 0.928, 22.326], [5.945, 9.045, 18.988], [3.962, 6.182, 22.331], [0.446, 0.931, 22.331], [10.157, 1.487, 15.486], [5.706, 4.771, 22.813], [0.451, 8.902, 22.532], [7.457, 6.18, 22.335], [0.417, 6.836, 16.405], [3.952, 8.902, 22.525], [9.202, 3.331, 24.345], [9.129, 3.535, 18.755], [1.179, 1.224, 17.196], [3.955, 7.433, 23.918], [2.143, 8.758, 19.133], [0.454, 7.436, 23.925], [9.204, 4.772, 22.821], [2.118, -0.206, 20.698], [5.705, 0.888, 24.277], [7.454, 7.432, 23.921], [3.953, 0.927, 22.326], [5.859, 5.449, 15.949], [7.456, 8.9, 22.527], [5.705, 6.138, 24.291], [9.275, 9.233, 18.864], [0.452, 2.184, 23.915], [4.907, 2.721, 16.913], [5.705, 10.016, 22.808], [0.456, 6.183, 22.34], [9.202, 8.583, 24.349], [2.202, 10.019, 22.814], [5.701, 3.33, 24.338], [7.277, 6.186, 20.258], [7.456, 2.475, 18.018], [8.43, 5.619, 15.132], [2.231, 4.917, 20.626], [2.202, 0.892, 24.282], [9.202, 10.02, 22.815], [5.793, 3.612, 18.555], [2.207, 4.773, 22.815], [4.504, 5.198, 18.32], [9.2, 0.889, 24.288], [9.742, 2.737, 20.386], [2.327, 7.47, 20.62], [2.12, 6.031, 13.66], [5.532, 8.079, 17.288], [5.757, 1.367, 11.61], [7.918, 0.909, 16.721], [7.764, 2.662, 15.367], [6.968, 7.71, 15.04], [4.122, 8.974, 14.87], [9.329, 9.327, 16.63], [2.89, 7.126, 18.151], [8.092, -0.125, 14.464], [2.079, -0.209, 16.069], [7.844, 7.883, 19.321], [7.501, 4.857, 18.755], [6.439, 5.871, 13.371], [5.472, 7.4, 20.082], [0.943, 4.924, 14.667], [10.021, 3.924, 16.54], [6.08, 9.448, 14.551], [1.135, 5.089, 16.76], [9.441, 3.147, 14.823], [3.985, 2.891, 15.351], [9.041, 7.364, 16.176], [9.78, 9.751, 14.039], [4.084, 1.072, 14.738]]}, "run_times": ["melt and quench of 2 cells with the learned potential PET-MAD, 64 runs (168 atoms): 2,189 to 7,628 s each on 4 vCPUs (AMD EPYC, Intel Xeon).", "r²SCAN relaxation, 128 runs (168 atoms): 124 to 956 s each on 16 vCPUs (AMD EPYC, Intel Xeon).", "HSE06 single point, 3 runs (168 atoms): 392 to 545 s each on 16 vCPUs (AMD EPYC)."]}